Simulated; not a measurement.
{"formula": "BaLaAlSe4", "space_group": "P2_1/m", "property": "spin–orbit splittings at the band edges", "method": {"name": "r²SCAN with spin–orbit coupling", "program": "dft", "known_error": "In our tests on 11 semiconductors with no atom heavier than tellurium, r²SCAN's split-off energies were typically 5% under the measured ones (in Carrier and Wei, arXiv:cond-mat/0403409), while its gaps are usually too narrow, and its spin splittings have had only one test against measurement (Sakano et al., arXiv:1205.3005)."}, "notes": ["The bands, and so the gap, were made self-consistent with spin–orbit coupling, with no atom moved.", "The crystal has an inversion, which with time reversal keeps every level twofold, so no band's spins are split.", "Coordinates of k are in the reciprocal axes of the conventional cell.", "The remaining notes are on the crystal's structure and ground state.", "The gap in r²SCAN+rVV10 is typically 20 to 30% too narrow, by our tests."], "values": {"r²SCAN_gap_without_the_coupling_eV": 1.7, "r²SCAN_gap_with_the_coupling_eV": 1.66, "valence_top_at": "Γ", "conduction_bottom_at": "zone-boundary point k = (0.5, 0, 0)", "valence_spin_splitting_meV": 0, "valence_spin_splitting_coefficient_α_eV_Å": 0, "conduction_spin_splitting_meV": 0, "conduction_spin_splitting_coefficient_α_eV_Å": 0}, "structure": {"cell": {"a": 6.908, "b": 6.964, "c": 8.811, "beta": 107.99}, "sites": [["Ba", "2e", 0.241, 0.25, 0.4353], ["La", "2e", 0.2715, 0.25, 0.9454], ["Al", "2e", 0.7236, 0.25, 0.8129], ["Se", "2e", 0.9174, 0.25, 0.6347], ["Se", "2e", 0.9217, 0.25, 0.0836], ["Se", "4f", 0.4904, 0.5088, 0.764]], "relaxed_in": "r²SCAN+rVV10", "starting_structure": "a calculated one from the Alexandria database"}, "ground_state": {"method": "r²SCAN+rVV10", "program": "dft", "energy_above_hull_meV_per_atom": 8, "magnetic_order": "none"}, "notes_on_the_results": {"notes": ["Without the coupling, neither edge is a threefold level that lies clear of the other bands, so no split-off energy is given."]}, "run_times": {"this_property": ["r²SCAN single point, 2 runs (14 atoms): 12 s (24 k-points) and 29 s (96 k-points) on 4 vCPUs (AMD EPYC).", "r²SCAN single point with band energies (14 atoms, 24 k-points, bands at 76 k-points): 17 s on 16 vCPUs (AMD EPYC).", "r²SCAN single point with band energies, 2 runs (14 atoms, 24 k-points, bands at 22 k-points): 20 s each on 4 vCPUs (AMD EPYC).", "r²SCAN+SOC single point with band energies (14 atoms, 24 k-points, with a search for the band edges over many further k-points): 22 s on 16 vCPUs (AMD EPYC).", "Together these used 16 vCPU-minutes."]}}